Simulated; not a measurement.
{"formula": "DyPtSn", "space_group": "P-62m", "property": "optical response and colour of a metal", "method": {"name": "r²SCAN", "program": "our DFT code", "known_error": "In our tests on 21 metals, its reflectance near 633 nm missed the measured one by 4 percentage points in the median, but by 19 to 28 in copper, TiN and AuAl₂, and in an earlier test by 38 in VN."}, "notes": ["The spectrum is that of independent particles, without local fields or spin–orbit coupling. The free electrons' damping isn't calculated, but taken as 0.1 eV. The transitions between bands are smeared by 0.1 eV, and their lifetimes, which would smooth peaks and dips, are left out.", "A reflectance is a flat surface's at normal incidence, and the colour is that of its mirror reflection in daylight. They and ε are means over polarisations. The film is free-standing and has that mean ε, and the sunlight is AM1.5G. The sphere is far smaller than the wavelength, and a value for a range is a mean over photon energy. The dip is the lowest clear local minimum from 390 to 750 nm, and its place is only rough.", "The 4f electrons of Dy are held in the core, so every transition from or to them is missing.", "The lowest plasmon is taken as the first energy at which ε₁ rises through zero with an ε₂ under 2, or under 5 if that zero is sharp. The strongest peak of energy loss can lie far higher. Over 8 eV ε₁ often grazes zero, so the plasmon can be many eV wide, and another zero could have counted. Its energy hasn't been tested against measurement.", "The remaining notes are on the crystal's structure and ground state.", "Dy is calculated as trivalent, with its 4f electrons held in the core, so their moment and levels are left out. Its PAW file is pslibrary's, regenerated with an added f projector that was set by agreement with VASP.", "The ground state's values with spin–orbit coupling are our DFT code's without it, plus the changes that VASP finds in r²SCAN, since our DFT code can't add it with our PAW files that hold 4f electrons in the core."], "caution": "The crystal's structure or ground state is in some doubt; see the notes after the results.", "values": {"unscreened_plasma_energy_of_free_electrons_eV": 2.95, "least_unscreened_plasma_energy_over_polarisations_eV": 2.3, "polarisation_of_plasmon_and_onset": "along c", "lowest_plasmon_eV": 14.76, "interband_onset_eV": null, "reflectance_percent": {"450 nm": 41, "550 nm": 49, "633 nm": 55, "650 nm": 56}, "permittivity_at_633_nm": {"ε1": 2.2, "ε2": 22}, "dip_in_reflectance": {"wavelength_nm": 460, "reflectance_percent": 40}, "interband_ε2": {"0.5 eV": 8.3, "0.75 eV": 6.7, "1 eV": 15, "1.25 eV": 23, "1.5 eV": 28, "2 eV": 20, "3 eV": 18, "5 eV": 8.4}, "colour_CIELAB": {"L*": 76, "a*": 0, "b*": 7, "C*": 7}, "sunlight_absorbed_by_an_opaque_piece_percent": 49, "daylight_through_a_10_nm_film_percent": 24, "width_of_hyperbolic_range_eV": 0.01, "absorption_of_a_small_sphere_in_water_um2_per_um3": {"400 to 700 nm": 12, "700 to 1350 nm": 3.0}, "mean_interband_ε2_from_800_to_2500_nm": 16}, "structure": {"cell": {"a": 7.467, "c": 4.005}, "sites": [["Dy", "3f", 0.4059, 0, 0], ["Pt", "1a", 0, 0, 0], ["Pt", "2d", "1/3", "2/3", 0.5], ["Sn", "3g", 0.7415, 0, 0.5]], "relaxed_in": "r²SCAN", "starting_structure": "a calculated one from the Materials Project"}, "ground_state": {"method": "r²SCAN", "program": "our DFT code", "energy_above_hull_meV_per_atom": 0, "magnetic_order_without_4f_moments": "none"}, "notes_on_the_results": {"notes": ["The free electrons' plasma energy is 2.95 eV (2.3 across c and 3.9 along c). The plasmon is given for light polarised along c, where the crystal conducts best. That polarisation's ε₁ first rises through zero at 0.68 eV, but with an ε₂ of 6.9 that is too damped to count as a plasmon. The lowest zero that is sharp, or has little loss, is the plasmon at 14.76 eV.", "Up to 8 eV, the mean ε₂ of the transitions between bands has local peaks of 29 at 1.6 eV and 18 at 3.4 eV. For light polarised along c, the ε₂ of the transitions between bands is already over 1 at 0.3 eV, the lowest energy that is looked at, so no onset is given. A clear window, in which it stays under 1 just above the plasmon, is looked for only where the plasmon lies under 5 eV.", "At 633 nm, by axis, ε is 4.7 + 25i across c and −2.8 + 17i along c.", "Between 0.5 and 5 eV, a small sphere of it in water absorbs with its most prominent peak at 2.60 eV, where its cross-section for each volume is 16 μm² per μm³ and ε is 4.1 + 9.1i for the polarisation that absorbs most. By 5 eV that cross-section has risen further, to 58. The sphere's plasmon needs ε₁ near −3.5 and a small ε₂.", "From 1.41 eV to 2.21 eV, ε₁ is negative for one polarisation and positive for another, and that is the widest of several such stretches. But to count as hyperbolic it has to be larger in size than ε₂ in both, and no such range is 0.05 eV wide. Within that stretch it comes nearest at 2.00 eV, where ε is 4.7 + 23i across c and −2.6 + 16i along c.", "The remaining notes are on the crystal's structure and ground state.", "Learned potentials relaxed some other structures of this formula and put them higher, and DFT didn't calculate them, so one may still be lower."]}, "run_times": {"this_property": ["Our DFT code, r²SCAN single point with independent-particle optics (9 atoms, 396 k-points, 86 empty bands): 21 min on 4 vCPUs (AMD EPYC)."]}}